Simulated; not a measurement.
{"formula": "Ni9CuGe2", "space_group": "P4/mmm", "property": "plasma frequency and Fermi velocity", "method": {"name": "r²SCAN", "program": "The DFT code and BoltzTraP2 26.3.1", "known_error": "In our tests on 28 metals, its plasma frequencies missed the measured ones by 13% in the median and were mostly too high, most of all in the magnets Fe and FeSn, at 1.7 and 2.6 times the measured."}, "notes": ["BoltzTraP2 interpolated the bands from 980 irreducible k-points. The sums over the Fermi surface are at 300 K, without spin–orbit coupling. The plasma frequency is Drude's, unscreened. All electrons are taken to have one mean free path λ, which isn't calculated. Correlations that make electrons heavier are left out.", "These are the figures of the magnetic order that is given, and can change much with that order.", "The remaining notes are on the crystal's structure and ground state.", "r²SCAN can give a metal moments that are too large, or that the real one lacks, and can choose the wrong order."], "values": {"plasma_frequency_eV": 3.37, "rms_fermi_velocity_1e5_m_per_s": 2.47, "resistivity_times_mean_free_path_1e-16_ohm_m2": 12.6, "lowest_plasma_frequency_eV": 2.99, "highest_plasma_frequency_eV": 3.55, "resistivity_times_mean_free_path_along_best_axis_1e-16_ohm_m2": 11.4, "resistivity_times_mean_free_path_along_worst_axis_1e-16_ohm_m2": 15.9, "spin_polarisation_of_current_percent": 10}, "structure": {"cell": {"a": 3.531, "c": 10.534}, "sites": [["Ni", "1a", 0, 0, 0], ["Ni", "2e", 0, 0.5, 0.5], ["Ni", "2g", 0, 0, 0.334], ["Ni", "4i", 0, 0.5, 0.165], ["Cu", "1c", 0.5, 0.5, 0], ["Ge", "2h", 0.5, 0.5, 0.3291]], "relaxed_in": "r²SCAN", "starting_structure": "a calculated one from the Alexandria database"}, "ground_state": {"method": "r²SCAN", "program": "dft", "energy_above_hull_meV_per_atom": 36, "magnetic_order": "ferromagnetic"}, "notes_on_the_results": {"notes": ["The plasma frequency is 3.55 eV in the ab plane and 2.99 along c, with a root mean square of 3.37.", "The resistivity times λ is 11.4 × 10⁻¹⁶ Ω m² in the ab plane and 15.9 along c, with a harmonic mean of 12.6.", "The mean plasma frequency is 2.50 eV for the majority spin and 2.26 eV for the minority spin, which add in squares. In these sums the two spins have 0.13 and 0.65 states per eV and atom, with root-mean-square velocities of 4.53 and 1.82 × 10⁵ m/s. With one relaxation time, the current's spin polarisation is 10%, in favour of the majority spin."]}, "run_times": {"this_property": ["r²SCAN single point with band energies, 9 runs (12 atoms, 784 k-points, spin-polarised): from 21 s (bands at 72 k-points) to 51 s (bands at 320 k-points) on 16 vCPUs, summing to 5.6 min.", "BoltzTraP2, band interpolation and Boltzmann transport, 4 runs (12 atoms, 23 bands): from 7 s (72 irreducible k-points) to 19 s (980 irreducible k-points) on 4 vCPUs (AMD EPYC), summing to 49 s.", "Together these used 93 vCPU-minutes."]}}